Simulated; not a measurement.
{"subject": "BP with Ge on 3.12% of the P sites (1.3×10²¹ cm⁻³)", "series": ["Dopants on 3.12% of the P sites of BP (1.3×10²¹ cm⁻³)", "Ge on P in BP"], "host": {"name": "BP", "space_group": "F-43m", "conventional_vectors_ang": {"a": [4.536, 0.0, 0.0], "b": [0.0, 4.536, 0.0], "c": [0.0, 0.0, 4.536]}, "about": "Its lattice was relaxed beforehand in our DFT code, with r²SCAN.", "conduction_edge_at": "0.82 of the way from Γ to X", "valence_edge_at": "Γ"}, "cell": {"about": "One neutral dopant in a periodic cell with the undoped lattice, so the dopants form an ordered array, all of them substitutional, with no pairs, clusters or compensating defects. It doesn't show whether so much can be dissolved, or how much of it would be active in a real sample. In particular, one neutral dopant can't form a negative DX centre by taking another's electron.", "formula": "B32P31Ge", "nearest_dopants_apart_ang": 9.1, "vectors_ang": [[9.072, 0.0, 0.0], [0.0, 9.072, 0.0], [0.0, 0.0, 9.072]]}, "structure": {"method": "r²SCAN in VASP 6.6.1 (our patched build), on a k-mesh of 3×3×3, through Γ, with our own optimiser. PBEsol first relaxed 6 starts with no symmetry in a cell of 64 atoms: the dopant on its site, with its neighbours moved out or in, with a bond broken in either of two ways, and shaken. r²SCAN then relaxed the lowest few there, each with the symmetry that it nearly had, and the best once more with no symmetry and a bond stretched. A form with less symmetry is taken only if it's lower by about 0.03 eV. In r²SCAN, a dopant whose valence differs from the replaced atom's began with a moment, and unless one is given lost it, or was lower without it. A hybrid's own relaxation, which wasn't run, might trap a carrier that this leaves free.", "site": "P site, beside 4 B", "point_group": "-43m", "keeps_the_site's_symmetry": true, "dopant's_move_ang": 0.0, "bonds_ang": ["B 2.049", "B 2.049", "B 2.049", "B 2.049"], "the_replaced_atom's_bonds_ang": ["B 1.964", "B 1.964", "B 1.964", "B 1.964"], "atoms_near_the_dopant_ang": ["Ge 0.000 0.000 0.000", "B 1.183 -1.183 1.183", "B 1.183 1.183 -1.183", "B -1.183 -1.183 -1.183", "B -1.183 1.183 1.183", "P -0.011 2.273 2.273", "P 0.011 2.273 -2.273", "P 0.011 -2.273 2.273", "P -0.011 -2.273 -2.273", "P 2.273 -0.011 2.273", "P 2.273 0.011 -2.273", "P 2.273 2.273 -0.011", "P 2.273 -2.273 0.011", "P -2.273 0.011 2.273", "P -2.273 -0.011 -2.273", "P -2.273 2.273 0.011", "P -2.273 -2.273 -0.011", "B 1.132 -1.132 -3.398", "B 1.132 1.132 3.399", "B 1.132 3.398 1.132", "B 1.132 -3.398 -1.132", "B 3.398 -1.132 -1.132", "B 3.398 1.132 1.132", "B -3.398 -1.132 1.132", "B -3.398 1.132 -1.132", "B -1.132 -1.132 3.399", "B -1.132 1.132 -3.398", "B -1.132 3.398 -1.132", "B -1.132 -3.398 1.132"]}, "lattice_strain": {"method": "r²SCAN in VASP 6.6.1 (our patched build): the doped cell's stress, less the undoped cell's and corrected for the plane waves' cutoff and the forces left on its atoms, over the host's stiffness. This is the strain that would free the cell, to first order, averaged over the dopant's orientations. It includes the free carriers' own effect. The bands below are at the undoped lattice, and the gap's further change is the undoped host's under this strain, in r²SCAN.", "known_error": "Against measured lattices, for 17 dopants in Si, Ge, diamond, GaAs, GaSb and two oxides, the median error in the strain over the dopants' density was 0.25 Å³, or 9%, with every sign right, which passed our check. In those oxides, Nb's in SrTiO₃ was 1% too large, and Sn's in In₂O₃ 37% too small. It has no layered host.", "mean_linear_strain_percent": 0.158, "linear_strain_over_the_dopants'_density_ang3": 1.18, "gap's_further_change_eV": 0.007}, "bands": {"method": "Each method is a self-consistent run in VASP 6.6.1 (our patched build) on the structure above, with a Gaussian smearing of 0.08 eV and no spin–orbit coupling. Our own script unfolds its orbitals by projecting them on the host's Bloch states. A doped cell's band edge is where most of the weight of the host's edge state has gone, so the dopant's own states may lie in the gap beyond it. Where the dopant splits degenerate states, an edge or valley is the mean of those that fold onto one k-point of the cell. Changes are from the same cell with no dopant, and an edge's own shift is against the mean potential at the cores of the host's atoms beyond the dopant's neighbours. A share on an atom is that of the weight within all the atoms' spheres. Carriers count as free where over half of their orbital (or 35%, if that gives a whole number of them) lies on the host's few states nearest the edge, or nearly all on its nearest dozen, and the edge itself holds some. Two filled orbitals that share one such state evenly count as one. The plane waves reach 430 eV, with the PAW files B_GW, Ge_d_GW and P_GW. The undoped host's Fermi surface for that many carriers comes from fine k-meshes of its primitive cell, in the same method, at 0 K, and gives the rigid bands' values. The unfolded band's shift and slope at 4 pairs of k-points then give the values with the dopant, and those with the same carriers in a uniform background in its place. Those points lie away from the array's Bragg planes, on HSE06's surface for the nearest of 0.5, 1, 2 or 3 carriers in the cell. An ordered array also slows an orbital just by mixing in the host's states that it folds nearby, as a random alloy wouldn't. So the slope is divided by that which the same mixture of up to 14 of the nearest would have in the rigid bands. The Fermi level and the edges keep the array's repulsion between those states, except among nearly level ones, whose mean is taken. The optical mass is ne²/ε₀ωp², with ωp unscreened, so a measured plasma edge lies lower by about √ε∞. It has no enhancement by phonons. None of these functionals has the carriers' dynamical screening, which narrows a real doped crystal's gap, and only the hybrid has part of their exchange. The array folds host states near the valence edge onto each other, and the dopant's self-consistent potential mixes them. The scattering potential is the root-mean-square matrix element between those that first become nearly level, about 0.43 eV from the edge and 0.69 Å⁻¹ apart, times the cell's volume. Where a second band is nearly level at the same wavevector, the mean includes the element with it too, which may be zero by symmetry. In the Born approximation the rate of scattering between them goes as its square. It isn't a mobility, and says nothing of scattering between other states. It's left out where the dopant mixes them strongly with further levels.", "known_error": "The masses missed our check against measured plasma energies: for 10 pairs of host and dopant, HSE06's median error was 32%, and the meta-GGAs' 19 to 34%. In HSE06, Mo in In₂O₃ got no mass, and counts as a miss. P in Ge was within 1%, Sn in In₂O₃ about 10% too light, C in GaAs 45% too heavy, and Nb in SrTiO₃ 65% too light. Two labs' masses for Al in ZnO themselves differ by a factor of 1.8. The rise of the absorption edge, or of the Fermi level over the valence edge, missed our check: for 10 donors in oxides and GaN, HSE06's was always above the measured one, by a median of 0.24 eV, or 82%, and the meta-GGAs' by 0.23 to 0.29 eV. It had the right order in 39 of the 41 pairs of one lab's samples that differ by over 0.05 eV. The gap's narrowing by carriers missed our check: for Si in β-Ga₂O₃ and Zn in GaAs, HSE06 gave only about 12% of that inferred from measurements, and the meta-GGAs about 5%. In our tests on F in ZnO and Al in Si, a cutoff of 620 eV with finer grids moved the meta-GGAs' change of gap, Fermi level and mass by at most 1%. For Al in 54 atoms of Si, a finer k-mesh moved HSE06's by 3%, 1% and under 1%. The array's shape matters. For 147 dopants in two shapes of cell, scaled to one concentration, r²SCAN's change of gap differed by a median of 0.012 eV (28% of it), and for one in ten by over 0.04 eV, or more than its own size. Between two shapes of cell, for 120 donors and acceptors in r²SCAN, the dopant's effect on the Fermi level differed by a median of 0.006 eV (2% of its depth), and for one in ten by over 0.04 eV (9%). Its effect on the mass differed by under 4% of the mass for nine in ten.", "HSE06, a screened hybrid": {"k_mesh": "2×2×2, shifted off Γ", "spin": "It was run without spin.", "outcome": "Each dopant gives 1 free hole to the host's valence band, or 1.3×10²¹ cm⁻³.", "undoped_gap_eV": 1.963, "gap_change_eV": -0.161, "conduction_edge": {"shift_eV": 0.074, "weight_kept_percent": 99, "on_the_dopant_percent": 1.1}, "valence_edge": {"shift_eV": 0.235, "weight_kept_percent": 92, "on_the_dopant_percent": 5.8, "split_between": [{"shift_eV": -1.123, "weight_percent": 7}, {"shift_eV": 0.235, "weight_percent": 92}]}, "free_holes": {"with_the_dopant": {"fermi_level_below_the_valence_edge_eV": 0.336, "fermi_level_below_the_conduction_edge_eV": 2.138, "optical_mass_in_electron_masses": 0.421, "unscreened_plasma_energy_eV": 2.1}, "undoped_in_a_uniform_background": {"gap_change_eV": -0.018, "fermi_level_below_the_valence_edge_eV": 0.365, "optical_mass_in_electron_masses": 0.407, "unscreened_plasma_energy_eV": 2.13}, "undoped_with_rigid_bands": {"fermi_level_below_the_valence_edge_eV": 0.357, "optical_mass_in_electron_masses": 0.41, "unscreened_plasma_energy_eV": 2.12, "states_at_the_fermi_level_per_eV_cm3": 5.8e+21}}, "band_at_the_fermi_surface": {"slope_over_the_undoped_band's": 0.98, "at_each_pair_of_k_points": [0.98, 0.98, 0.97, 0.98], "with_only_the_seven_nearest_put_down_to_the_array": 0.94, "with_the_array's_own_slowing": 0.91, "weight_kept_percent": 85, "on_the_dopant_percent": 7.4, "mostly_in_its_shell": "p", "on_the_replaced_atom_when_undoped_percent": 1.8}, "scattering_potential_for_holes_eV_ang3": 79.0}, "r²SCAN, a meta-GGA": {"k_mesh": "6×6×6, shifted off Γ", "spin": "It was run without spin.", "outcome": "Each dopant gives 1 free hole to the host's valence band, or 1.3×10²¹ cm⁻³.", "undoped_gap_eV": 1.412, "gap_change_eV": -0.117, "conduction_edge": {"shift_eV": 0.078, "weight_kept_percent": 98, "on_the_dopant_percent": 1.0}, "valence_edge": {"shift_eV": 0.195, "weight_kept_percent": 92, "on_the_dopant_percent": 5.6}, "free_holes": {"with_the_dopant": {"fermi_level_below_the_valence_edge_eV": 0.331, "fermi_level_below_the_conduction_edge_eV": 1.626, "optical_mass_in_electron_masses": 0.426, "unscreened_plasma_energy_eV": 2.08}, "undoped_in_a_uniform_background": {"gap_change_eV": 0.02, "fermi_level_below_the_valence_edge_eV": 0.357, "optical_mass_in_electron_masses": 0.412, "unscreened_plasma_energy_eV": 2.12}, "undoped_with_rigid_bands": {"fermi_level_below_the_valence_edge_eV": 0.357, "optical_mass_in_electron_masses": 0.411, "unscreened_plasma_energy_eV": 2.12, "states_at_the_fermi_level_per_eV_cm3": 5.9e+21}, "rigid_bands'_change_with_spin_orbit_coupling": {"fermi_level's_depth_eV": 0.014, "optical_mass_percent": 1}}, "band_at_the_fermi_surface": {"slope_over_the_undoped_band's": 0.97, "at_each_pair_of_k_points": [0.97, 0.97, 0.96, 0.97], "with_only_the_seven_nearest_put_down_to_the_array": 0.93, "with_the_array's_own_slowing": 0.91, "weight_kept_percent": 85, "on_the_dopant_percent": 7.2, "mostly_in_its_shell": "p", "on_the_replaced_atom_when_undoped_percent": 1.8}, "scattering_potential_for_holes_eV_ang3": 73.0}, "TASK, a meta-GGA made for band gaps": {"k_mesh": "6×6×6, shifted off Γ", "spin": "It was run without spin.", "outcome": "Each dopant gives 1 free hole to the host's valence band, or 1.3×10²¹ cm⁻³.", "undoped_gap_eV": 1.481, "gap_change_eV": -0.119, "conduction_edge": {"shift_eV": 0.082, "weight_kept_percent": 98, "on_the_dopant_percent": 0.9, "split_between": [{"shift_eV": 0.068, "weight_percent": 89}, {"shift_eV": 0.217, "weight_percent": 9}]}, "valence_edge": {"shift_eV": 0.201, "weight_kept_percent": 93, "on_the_dopant_percent": 5.3}, "free_holes": {"with_the_dopant": {"fermi_level_below_the_valence_edge_eV": 0.378, "fermi_level_below_the_conduction_edge_eV": 1.741, "optical_mass_in_electron_masses": 0.381, "unscreened_plasma_energy_eV": 2.2}, "undoped_in_a_uniform_background": {"gap_change_eV": 0.02, "fermi_level_below_the_valence_edge_eV": 0.404, "optical_mass_in_electron_masses": 0.37, "unscreened_plasma_energy_eV": 2.23}, "undoped_with_rigid_bands": {"fermi_level_below_the_valence_edge_eV": 0.405, "optical_mass_in_electron_masses": 0.37, "unscreened_plasma_energy_eV": 2.24, "states_at_the_fermi_level_per_eV_cm3": 5.2e+21}}, "band_at_the_fermi_surface": {"slope_over_the_undoped_band's": 0.97, "at_each_pair_of_k_points": [0.97, 0.97, 0.96, 0.97], "with_only_the_seven_nearest_put_down_to_the_array": 0.94, "with_the_array's_own_slowing": 0.92, "weight_kept_percent": 87, "on_the_dopant_percent": 6.8, "mostly_in_its_shell": "p", "on_the_replaced_atom_when_undoped_percent": 1.8}, "scattering_potential_for_holes_eV_ang3": 76.0}, "LAK, a meta-GGA made for gaps and bonding": {"k_mesh": "6×6×6, shifted off Γ", "spin": "It was run without spin.", "outcome": "Each dopant gives 1 free hole to the host's valence band, or 1.3×10²¹ cm⁻³.", "undoped_gap_eV": 1.768, "gap_change_eV": -0.131, "conduction_edge": {"shift_eV": 0.079, "weight_kept_percent": 98, "on_the_dopant_percent": 0.9, "split_between": [{"shift_eV": 0.067, "weight_percent": 89}, {"shift_eV": 0.195, "weight_percent": 9}]}, "valence_edge": {"shift_eV": 0.21, "weight_kept_percent": 91, "on_the_dopant_percent": 6.0, "split_between": [{"shift_eV": -1.076, "weight_percent": 8}, {"shift_eV": 0.21, "weight_percent": 91}]}, "free_holes": {"with_the_dopant": {"fermi_level_below_the_valence_edge_eV": 0.328, "fermi_level_below_the_conduction_edge_eV": 1.966, "optical_mass_in_electron_masses": 0.432, "unscreened_plasma_energy_eV": 2.07}, "undoped_in_a_uniform_background": {"gap_change_eV": 0.021, "fermi_level_below_the_valence_edge_eV": 0.359, "optical_mass_in_electron_masses": 0.415, "unscreened_plasma_energy_eV": 2.11}, "undoped_with_rigid_bands": {"fermi_level_below_the_valence_edge_eV": 0.36, "optical_mass_in_electron_masses": 0.414, "unscreened_plasma_energy_eV": 2.11, "states_at_the_fermi_level_per_eV_cm3": 5.9e+21}}, "band_at_the_fermi_surface": {"slope_over_the_undoped_band's": 0.96, "at_each_pair_of_k_points": [0.96, 0.96, 0.95, 0.96], "with_only_the_seven_nearest_put_down_to_the_array": 0.92, "with_the_array's_own_slowing": 0.89, "weight_kept_percent": 83, "on_the_dopant_percent": 7.9, "mostly_in_its_shell": "p", "on_the_replaced_atom_when_undoped_percent": 1.8}, "scattering_potential_for_holes_eV_ang3": 79.0}, "agreement": "The methods agree on the number of free carriers. At the undoped lattice the gap narrows in HSE06, r²SCAN, TASK and LAK. Against the rigid bands', the optical mass changes by no more than 8% in HSE06, r²SCAN, TASK and LAK."}, "run_times": ["PBEsol relaxation of a doped cell in VASP, 6 runs (64 atoms): 112 to 246 s each on 8 vCPUs (AMD EPYC, Intel Xeon).", "r²SCAN relaxation of a doped cell in VASP (64 atoms): 363 s on 16 vCPUs (Intel Xeon).", "r²SCAN relaxation of a doped cell in VASP (64 atoms): 616 s on 32 vCPUs (AMD EPYC).", "r²SCAN bands of the doped cell in VASP (64 atoms): 817 s on 16 vCPUs (AMD EPYC).", "r²SCAN stress of the doped cell in VASP (64 atoms): 997 s on 16 vCPUs (AMD EPYC).", "r²SCAN stress of the undoped cell in VASP (64 atoms): 485 s on 16 vCPUs (Intel Xeon).", "r²SCAN bands of the undoped cell in VASP (64 atoms): 544 s on 16 vCPUs (AMD EPYC).", "r²SCAN bands of the undoped cell with carriers in a uniform background in VASP (64 atoms): 659 s on 16 vCPUs (AMD EPYC).", "TASK bands of the doped cell in VASP (64 atoms): 519 s on 16 vCPUs (AMD EPYC).", "TASK bands of the undoped cell in VASP (64 atoms): 382 s on 16 vCPUs (AMD EPYC).", "TASK bands of the undoped cell with carriers in a uniform background in VASP (64 atoms): 541 s on 16 vCPUs (Intel Xeon).", "LAK bands of the doped cell in VASP (64 atoms): 292 s on 16 vCPUs (AMD EPYC).", "LAK bands of the undoped cell in VASP (64 atoms): 469 s on 16 vCPUs (AMD EPYC).", "LAK bands of the undoped cell with carriers in a uniform background in VASP (64 atoms): 380 s on 16 vCPUs (AMD EPYC).", "HSE06 bands of the doped cell in VASP (64 atoms): 909 s on 32 vCPUs (AMD EPYC).", "HSE06 bands of the undoped cell in VASP (64 atoms): 1,035 s on 32 vCPUs (AMD EPYC).", "HSE06 bands of the undoped cell with carriers in a uniform background in VASP (64 atoms): 1,099 s on 32 vCPUs (AMD EPYC)."]}